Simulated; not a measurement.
{"formula": "LaCuNb2O7Br", "space_group": "P4/mmm", "property": "band gap and magnetic moments under pressure", "method": {"name": "r²SCAN, from cells of slightly less and more volume with the shape and atoms relaxed, at 0 K", "program": "dft", "known_error": "In our tests of r²SCAN on nine mostly stiff crystals without moments, the gap's dE/d ln V was on average 1.0 eV from the measured one and its dE/dP 7 meV per GPa, though a soft crystal's error per GPa can be many times that, and those tests say nothing of a magnet's slopes."}, "notes": ["The remaining notes are on the crystal's structure and ground state.", "A real form can lie above another if it is made at high pressure or temperature. DFT can also misrank two forms, as r²SCAN puts rutile above anatase, and hcp Co above bcc.", "r²SCAN can choose the wrong magnetic order, or give one to a crystal that really has none."], "caution": "Some of these results are doubtful; see the notes after them.", "structure": {"cell": {"a": 3.894, "c": 11.702}, "sites": [["La", "1a", 0, 0, 0], ["Cu", "1d", 0.5, 0.5, 0.5], ["Nb", "2h", 0.5, 0.5, 0.1917], ["O", "1c", 0.5, 0.5, 0], ["O", "2h", 0.5, 0.5, 0.3435], ["O", "4i", 0, 0.5, 0.1554], ["Br", "1b", 0, 0, 0.5]], "relaxed_in": "r²SCAN", "starting_structure": "a calculated one from the Materials Project"}, "values": {"gap_slope_with_pressure_meV_per_GPa": -1.0, "gap_slope_with_log_volume_eV": 0.16, "least_direct_gap_slope_with_log_volume_eV": -0.88, "log_moment_slope_with_log_volume": 0.47, "hydrostatic_bulk_modulus_GPa": 154}, "ground_state": {"method": "r²SCAN", "program": "dft", "energy_above_hull_meV_per_atom": 37, "band_gap_eV": 0.38, "magnetic_order": "antiferromagnetic"}, "notes_on_the_results": {"notes": ["With 1% less and more volume (steps of 0.01 in ln V), and the shape and atoms relaxed, in the same magnetic order, the pressure changes by +1.57 and −1.50 GPa, which is a bulk modulus of 154 GPa. Each 1% of volume changes a by 0.41% and c by 0.17%.", "The r²SCAN gap changes by −2 meV when squeezed and by +1 meV when stretched, so dE/d ln V is 0.16 eV and dE/dP is −1.0 meV per GPa.", "The least direct gap changes by +9 meV when squeezed and by −9 meV when stretched, so its dE/d ln V is −0.88 eV and its dE/dP is 5.7 meV per GPa.", "The integral of the spin density's size, which is 0.07 μB per atom, changes by −0.48% when squeezed and by +0.46% when stretched, so d ln m/d ln V is 0.47.", "A slope of under 1 eV in the volume is within the method's error, so even its sign is unsure.", "The remaining notes are on the crystal's structure and ground state.", "Another structure of this formula, one from the Materials Project in space group Pbam, lies 10 meV per atom below the crystal.", "Without a U, the gap in r²SCAN of a compound with moments on an open d shell can be several times too narrow."]}, "run_times": {"this_property": ["r²SCAN relaxation in a fixed cell, 6 runs (24 atoms, 120 k-points, spin-polarised): from 21 s (2 steps) to 49 s (5 steps) on 16 vCPUs (AMD EPYC), summing to 3.6 min.", "r²SCAN single point with band energies, 3 runs (24 atoms, 120 k-points, spin-polarised): from 18 s (bands at 25 k-points) to 21 s (bands at 32 k-points) on 16 vCPUs (AMD EPYC), summing to 57 s.", "Together these used 73 vCPU-minutes."]}}